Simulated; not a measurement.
{"formula": "Hf3O3N2", "space_group": "Cm", "property": "point defect", "of": {"defect": "interstitial N"}, "method": {"name": "DD-RSH-CAM supercell at one k-point, with the atoms held where r²SCAN left them after a search in PBEsol, and corrected for its size", "program": "VASP 6.6.1, with our DFT code for the band gap and the permittivities, and pydefect 0.10.1 for the correction", "known_error": "This sort of defect wasn't checked systematically, but donors' levels deeper than 0.1 eV were 0.4 eV from measured ones on average, and anion vacancies' 0.2 eV."}, "notes": ["Charges from +3 to −3 were calculated, in a supercell of 80 atoms whose images lie 10.5 Å apart. There, at one mean-value k-point, away from Γ, VASP relaxed 33 defect structures with PBEsol, and then, with r²SCAN, the best at each charge that the defect held. A relaxation stops, often at its first step in the second functional, once it is predicted to gain under 4 meV more in the first or 8 meV in the second, and that gain is counted. One that runs out of steps may have up to 50 meV left. The size correction (after Kumagai and Oba) uses a static permittivity of 12 to 22 by axis.", "The search stops at a charge of +3, though the defect has more electrons to lose. So a level may be missing where the Fermi level is low.", "Each charge's spin was chosen in PBEsol, at a k-point that splits degenerate levels, so a higher one may be the true one. Only its likeliest places were calculated, so a lower one may have been missed. Only the nearest neighbours are listed, so longer bonds may be left out.", "The remaining notes are on the crystal's structure and ground state.", "The gap in r²SCAN is typically 20 to 30% too narrow, by our tests."], "caution": "Some of these results are doubtful; see the notes after them.", "values": {"host_band_gap_eV": 5.23, "stable_charges": null, "transition_levels": [{"charges": "+3/0", "above_valence_band_eV": null, "below_conduction_band_eV": null}, {"charges": "0/-1", "above_valence_band_eV": 2.43, "below_conduction_band_eV": 2.8}, {"charges": "-1/-3", "above_valence_band_eV": 3.13, "below_conduction_band_eV": 2.1}]}, "structure": {"cell": {"a": 10.465, "b": 4.037, "c": 10.541, "beta": 90.37}, "sites": [["Hf", "2a", 0, 0, 0], ["Hf", "2a", 0.0023, 0, 0.378], ["Hf", "2a", 0.0527, 0, 0.6809], ["Hf", "2a", 0.6686, 0, 0.1891], ["Hf", "2a", 0.7135, 0, 0.5004], ["Hf", "2a", 0.7164, 0, 0.8716], ["O", "2a", 0.1076, 0, 0.1846], ["O", "2a", 0.1689, 0, 0.866], ["O", "2a", 0.8147, 0, 0.3211], ["O", "2a", 0.8191, 0, 0.0563], ["O", "2a", 0.9043, 0, 0.5531], ["O", "2a", 0.9083, 0, 0.8248], ["N", "2a", 0.1591, 0, 0.5114], ["N", "2a", 0.5565, 0, 0.3553], ["N", "2a", 0.5621, 0, 0.0102], ["N", "2a", 0.6225, 0, 0.6931]], "relaxed_in": "r²SCAN", "starting_structure": "a calculated one from the Alexandria database"}, "ground_state": {"method": "r²SCAN", "program": "our DFT code", "energy_above_hull_meV_per_atom": 20, "magnetic_order": "none"}, "notes_on_the_results": {"notes": ["VASP then ran DD-RSH-CAM on eight of the defect's structures and on the perfect cell, with the atoms held. Those are the states that were stable in r²SCAN or might become so, and the hybrid hasn't tested any other charge. The valence-band top is the perfect cell's highest level, moved by r²SCAN's step from its k-point to the true top, and the gap of 5.2 eV is DD-RSH-CAM's by our DFT code. These values leave out spin–orbit coupling, which narrows the ground state's gap by 0.03 eV. DD-RSH-CAM's share of exact exchange falls from 100% at short range to 20% at long range, which is the inverse of the crystal's electronic permittivity, and is half way between at 0.3 Å. Where a band edge is made of d levels whose shell isn't full, DD-RSH-CAM's gap can be far too wide: by 1 to 3 eV in the monoxides from MnO to NiO (Liu et al., 2020, J. Phys.: Condens. Matter 32, 015502). In our tests it is 0.7 eV too wide in TiO₂, whose shell is empty, and in LiCoO₂, whose cobalt has no moment, it is 6.5 eV where HSE06 gives 4.2.", "The study in r²SCAN has these doubts. The closed shell at a charge of +1 came out unstable beside a stable open one, from whose structure it wasn't started. So a lower form or spin of it may have been missed, and its energy and levels aren't settled. The hybrid ran only on its structures, so a level beside a charge of +1 isn't settled here either.", "As the Fermi level rises through the gap, the defect's charge seems to go from +3 to 0, then −1, then −3. (+3/0) isn't settled, and came out 1.73 eV above the valence-band top and 3.50 eV below the conduction-band bottom. It takes more than one electron at once (negative U), and there the charge +2 lies 0.22 eV higher and +1 lies 0.30 eV higher. (0/−1) lies 2.43 eV above the valence-band top and 2.80 eV below the conduction-band bottom. (−1/−3) lies 3.13 eV above the valence-band top and 2.10 eV below the conduction-band bottom. It takes more than one electron at once (negative U), and there the charge −2 lies 0.83 eV higher.", "Counting from the valence-band top, the study from r²SCAN's energies, in HSE06's gap of 4.4 eV, has (+3/0) at 1.21 eV; (0/−1) at 1.82 eV; (−1/−3) at 2.46 eV. That puts (+3/0) 3.21 eV, (0/−1) 2.60 eV and (−1/−3) 1.97 eV below HSE06's conduction-band bottom. Not all of that study's levels are settled.", "At a charge of −3, it has 4 Hf at 2.02 to 2.13 Å, and one O atom has moved 1.9 Å away from it. At a charge of −1, it has 1 N at 1.45 Å. At a charge of 0, with one unpaired electron and 77% of the atoms' spin on two N, it has 1 N at 1.36 Å. At a charge of +3, it has 1 N at 1.14 Å, and one N atom has moved 1.1 Å towards it.", "At a charge of +3, DD-RSH-CAM leaves a force of 4.0 eV/Å, net of any in the perfect cell, on an atom, so that state might gain up to some tenths of an eV by relaxing.", "The remaining notes are on the crystal's structure and ground state.", "The crystal lies 20 meV per atom above another structure of this formula, one from our own calculations in space group Cmc2_1."]}, "run_times": {"this_property": ["Our DFT code, r²SCAN DFPT permittivity and Born charges with their ground state (16 atoms, 48 k-points, further k-points of its own for the field's response): 32 s on 16 vCPUs (AMD EPYC).", "Our DFT code, RPA@r²SCAN dielectric matrix at one q-point with its ground state (16 atoms, 3 k-points, 929 empty bands, 150 eV screening cutoff): 31 s on 16 vCPUs (AMD EPYC).", "Our DFT code, DD-RSH-CAM single point (16 atoms, 24 k-points): 82 s on 16 vCPUs (AMD EPYC).", "Our DFT code, DD-RSH-CAM's screened stand-in single point with band energies (16 atoms, 24 k-points, bands at 3 k-points): 1.7 min on 16 vCPUs (AMD EPYC).", "Our DFT code, r²SCAN single point (16 atoms, 48 k-points): 20 s on 4 vCPUs (AMD EPYC).", "Our DFT code, HSE06 single point with band energies (16 atoms, 24 k-points, bands at 3 k-points): 87 s on 16 vCPUs (AMD EPYC).", "Our DFT code, r²SCAN single point with band energies (16 atoms, 98 k-points, bands at 4 k-points): 25 s on 4 vCPUs (AMD EPYC).", "Our DFT code, r²SCAN DFPT Γ-point phonons, permittivity and Born charges with their ground state (16 atoms, 48 k-points, further k-points of its own for the field's response): 89 s on 16 vCPUs (AMD EPYC).", "pydefect, finite-size charge corrections, 51 runs: 1 to 6 s each on 4 vCPUs, summing to 2.0 min.", "Its runs, timed or not, include those on the perfect crystal, and the semilocal search for the defect's structures."]}}